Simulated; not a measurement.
{"material": "amorphous Ga₀.₈Al₀.₂O₁.₅ on monolayer MoTe₂", "family": "amorphous insulators on monolayer channels", "design": {"channel": "MoTe2", "host": "Ga", "guest": "Al", "share": 0.2, "nitrogen": 0}, "what": "one periodic stack of amorphous Ga₀.₈Al₀.₂O₁.₅ and monolayer MoTe₂, with two interfaces", "formula": "Al14Ga56Mo12H8O109Te24", "method": "A stack is periodic, with one perfect trigonal prismatic sheet of 12 formula units between the two faces of a film of the insulator. The film was melted and quenched alone by the learned potential PET-MAD, with every mass set to 25 u, and four hydrogens on each face, which extra anions balance (two H₂O in an oxide). Restraints kept it within 21 Å, the anions apart, and each hydrogen on an anion near its face. That potential, with D3's dispersion, laid the sheet on the film and set the stack's height. Then r²SCAN+rVV10 relaxed its atoms for up to about eight steps at Γ, and r²SCAN at one other k-point lined up the sheet and the film's middle by the potentials at their atoms. The insulator's edges are medians over 6 cells of the glass alone, which PET-MAD quenched and r²SCAN relaxed. They are from PBE0 with 1/ε∞ of exact exchange, in one snapshot of PET-MAD's zero-point and 300 K vibrations. The sheet is cut from the 2H crystal, as r²SCAN+rVV10 relaxes that. Its edges are the free sheet's in HSE06, each moved as spin–orbit coupling moves r²SCAN's. The code is our DFT code, but for the crystal, the spin–orbit shifts and the glass's ε∞, which are VASP's.", "check_against_measurements": {"summary": "This method failed its check, against 20 barriers for holes by photoemission on MoS₂ and WS₂ of one or more layers. A change of insulator was 1.31 eV off (root mean square), where 0.5 was allowed and predicting no change gives 1.28. The values were 1.0 eV off, and the worst, one each of TiO₂ and ZnO, 2.5 eV. Three changes of channel on silica were 0.95 eV off, against 0.57. Six conduction edges by internal photoemission were from 0.4 eV too low to 1.4 eV too high. These figures are from before hydrogen was tethered to the anions in the melt. The channel's gap, which the barrier for electrons subtracts, is unchecked, as are the density, the permittivity and the bonds.", "properties": {}}, "caveats": ["The barriers rest on the dipoles of the film's faces, which the potential and the assumed amount of hydrogen set, and the standard errors leave that out. The potential feels no long-range field, and nothing keeps a film unpolarised. So a stack's barriers are for the film's middle, between faces whose own can differ by 2 eV. An insulator that is grown on a sheet may meet it quite differently, and its screening of the sheet's gap isn't included.", "A stack has a gap if r²SCAN gives it over 0.3 eV at its one k-point. The others are averaged in, and the mean is unsound if they are the majority.", "By our own rule, a cell is partly crystallised if its cations' strongest Bragg peak is over half a perfect crystal's. Glassy ones have 0.15 to 0.4 of it, and some lie between.", "The hybrid's gaps of these glasses can miss those of real films by about 2 eV either way. Silica's is 9.9 eV against a measured 8.9 (Afanas'ev and Stesmans, 2000).", "The quick quench leaves defects in some films, such as molecules of water, or silicon with under four anions."], "this_stack": {"electron_barrier_ev": -0.488, "hole_barrier_ev": 4.127, "r2scan_gap_at_one_k_point_ev": 0.941}, "mean_of_all_stacks": {"electron_barrier_ev": -0.2, "hole_barrier_ev": 3.839, "percent_with_a_gap": 93.75}, "partly_crystallised": false, "strongest_bragg_peak_of_the_cations": 0.238, "closest_pair_across_without_hydrogen": {"atoms": "Te–O", "angstrom": 3.11}, "hydrogens_on_no_anion": 0, "quench_ps": 15.0, "structure_from_learned_potential": {"lattice_angstrom": [[12.271, 0.0, 0.0], [-6.135, 10.627, 0.0], [0.0, 0.0, 26.373]], "sites_fractional": [["Mo", 0.1222, 0.6319, 0.0679], ["Te", 0.7861, 0.2997, 0.999], ["Te", 0.7925, 0.2999, 0.1355], ["Mo", 0.2903, 0.9675, 0.069], ["Te", 0.9558, 0.6327, 0.9998], ["Te", 0.9575, 0.6336, 0.1364], ["Mo", 0.1247, 0.1344, 0.0661], ["Te", 0.7898, 0.7978, 0.0005], ["Te", 0.7913, 0.8021, 0.137], ["Mo", 0.2904, 0.4673, 0.0674], ["Te", 0.9557, 0.131, 0.9979], ["Te", 0.9582, 0.1357, 0.1326], ["Mo", 0.4575, 0.8005, 0.0693], ["Te", 0.1251, 0.4682, 0.998], ["Te", 0.1203, 0.4626, 0.1339], ["Mo", 0.4556, 0.2995, 0.0694], ["Te", 0.1247, 0.9657, 0.9993], ["Te", 0.1233, 0.9694, 0.1359], ["Mo", 0.6228, 0.634, 0.0697], ["Te", 0.2928, 0.3018, 0.9986], ["Te", 0.2874, 0.3001, 0.136], ["Mo", 0.79, 0.9662, 0.0675], ["Te", 0.4587, 0.6357, 0.0006], ["Te", 0.4543, 0.6324, 0.1373], ["Mo", 0.6237, 0.1334, 0.0689], ["Te", 0.2898, 0.8002, 0.0014], ["Te", 0.2887, 0.7984, 0.1367], ["Mo", 0.7898, 0.4668, 0.0684], ["Te", 0.4574, 0.1336, 0.0012], ["Te", 0.457, 0.133, 0.1372], ["Mo", 0.9575, 0.8005, 0.0684], ["Te", 0.6203, 0.4659, 0.0021], ["Te", 0.6236, 0.4669, 0.1373], ["Mo", 0.9557, 0.3002, 0.0647], ["Te", 0.6236, 0.9673, 0.0006], ["Te", 0.6255, 0.9672, 0.137], ["Ga", 0.4816, 0.6459, 0.853], ["O", 0.4177, 0.2546, 0.6215], ["O", 0.6286, 0.2229, 0.3964], ["O", 0.2171, 0.9181, 0.4886], ["O", 0.3322, 0.4837, 0.7708], ["O", 0.4668, 0.1411, 0.6946], ["Ga", 0.8251, 0.3341, 0.3191], ["Ga", 0.2362, 0.3912, 0.8504], ["Ga", 0.3982, 0.3016, 0.371], ["O", 0.6038, 0.7123, 0.3603], ["Ga", 0.9086, 0.2315, 0.4993], ["O", 0.6944, 0.7005, 0.6495], ["Ga", 0.5713, 0.985, 0.65], ["Ga", 0.8686, 0.7901, 0.6517], ["O", 0.0732, 0.6247, 0.5504], ["Ga", 0.1621, 0.5465, 0.5669], ["O", 0.6614, 0.2572, 0.866], ["Ga", 0.3656, 0.9167, 0.4788], ["O", 0.5916, 0.9154, 0.554], ["O", 0.2805, 0.8617, 0.834], ["Ga", 0.099, 0.2042, 0.4034], ["O", 0.2679, 0.4001, 0.5847], ["Ga", 0.7041, 0.8624, 0.5306], ["O", 0.5092, 0.0631, 0.501], ["O", 0.4514, 0.6794, 0.6913], ["O", 0.111, 0.9355, 0.386], ["O", 0.0354, 0.821, 0.5657], ["O", 0.8451, 0.4347, 0.5806], ["O", 0.4784, 0.4974, 0.642], ["Al", 0.5029, 0.1983, 0.8418], ["O", 0.2782, 0.9706, 0.6035], ["Ga", 0.7051, 0.6179, 0.8503], ["O", 0.1355, 0.4464, 0.8145], ["O", 0.8942, 0.9883, 0.8064], ["O", 0.3647, 0.5493, 0.3104], ["Ga", 0.8921, 0.6527, 0.7604], ["Ga", 0.1556, 0.3926, 0.7456], ["O", 0.8858, 0.5361, 0.7097], ["O", 0.6588, 0.3198, 0.4853], ["O", 0.5459, 0.0307, 0.3202], ["Ga", 0.7176, 0.1748, 0.8247], ["O", 0.1943, 0.5466, 0.3993], ["Ga", 0.4435, 0.5369, 0.5034], ["Ga", 0.4612, 0.9035, 0.8337], ["Ga", 0.609, 0.5924, 0.5912], ["O", 0.2345, 0.6377, 0.7246], ["O", 0.5665, 0.1001, 0.6066], ["O", 0.0127, 0.4088, 0.7277], ["Ga", 0.0456, 0.7066, 0.6049], ["O", 0.3684, 0.3049, 0.7288], ["Ga", 0.232, 0.1775, 0.7661], ["O", 0.7123, 0.9333, 0.2769], ["Ga", 0.5149, 0.5634, 0.3236], ["Ga", 0.9749, 0.9554, 0.3633], ["O", 0.4114, 0.241, 0.4356], ["Al", 0.8469, 0.8532, 0.7722], ["Ga", 0.7909, 0.4385, 0.8683], ["O", 0.092, 0.3746, 0.3145], ["O", 0.9538, 0.8413, 0.4693], ["O", 0.8254, 0.1781, 0.3253], ["O", 0.4237, 0.8493, 0.6282], ["Ga", 0.6198, 0.7694, 0.6841], ["O", 0.5007, 0.6648, 0.5566], ["Ga", 0.7192, 0.8057, 0.3076], ["O", 0.5325, 0.3201, 0.7993], ["O", 0.0719, 0.2628, 0.8736], ["O", 0.2108, 0.52, 0.5039], ["Ga", 0.6753, 0.3757, 0.7583], ["O", 0.2614, 0.3271, 0.3797], ["O", 0.6442, 0.4258, 0.6982], ["Al", 0.6201, 0.0748, 0.5473], ["O", 0.8663, 0.0092, 0.5237], ["Ga", 0.2913, 0.2592, 0.5868], ["O", 0.1357, 0.1772, 0.6184], ["Al", 0.4346, 0.7683, 0.5682], ["Ga", 0.6738, 0.4413, 0.5307], ["O", 0.919, 0.0134, 0.4216], ["O", 0.8841, 0.4107, 0.3823], ["O", 0.8712, 0.8304, 0.325], ["O", 0.4536, 0.75, 0.8072], ["Ga", 0.4214, 0.9029, 0.3609], ["Ga", 0.0574, 0.5821, 0.7182], ["Ga", 0.0917, 0.5118, 0.277], ["O", 0.2982, 0.2859, 0.8271], ["Ga", 0.8869, 0.7442, 0.5276], ["Al", 0.9906, 0.0031, 0.4814], ["Ga", 0.1958, 0.8708, 0.7733], ["O", 0.0486, 0.4094, 0.6034], ["Ga", 0.4825, 0.3627, 0.6746], ["O", 0.046, 0.1241, 0.3416], ["Al", 0.994, 0.0842, 0.5792], ["O", 0.3927, 0.0023, 0.4148], ["O", 0.2043, 0.4024, 0.6774], ["Ga", 0.766, 0.0073, 0.43], ["O", 0.9168, 0.3921, 0.4855], ["O", 0.4202, 0.7924, 0.4071], ["O", 0.8857, 0.6582, 0.6281], ["O", 0.6653, 0.8524, 0.4624], ["Al", 0.688, 0.025, 0.3199], ["O", 0.2798, 0.8726, 0.3292], ["O", 0.9196, 0.9561, 0.6327], ["O", 0.3867, 0.1589, 0.3371], ["O", 0.5297, 0.4333, 0.3446], ["O", 0.5668, 0.9849, 0.7208], ["Ga", 0.8509, 0.28, 0.7194], ["O", 0.3187, 0.8897, 0.7262], ["O", 0.8341, 0.5795, 0.5081], ["O", 0.8858, 0.2271, 0.8206], ["O", 0.1019, 0.2183, 0.7618], ["Al", 0.4587, 0.0363, 0.7379], ["O", 0.3527, 0.5226, 0.8872], ["O", 0.0454, 0.244, 0.5371], ["O", 0.9565, 0.1313, 0.24], ["Ga", 0.7806, 0.3148, 0.4362], ["Ga", 0.3453, 0.5245, 0.6412], ["O", 0.6336, 0.6504, 0.2695], ["O", 0.7895, 0.3058, 0.6609], ["O", 0.7823, 0.1846, 0.5513], ["O", 0.3799, 0.1415, 0.8839], ["O", 0.9298, 0.4319, 0.8834], ["O", 0.1893, 0.0161, 0.7745], ["Al", 0.0025, 0.3627, 0.8534], ["O", 0.5587, 0.4975, 0.5247], ["Ga", 0.9828, 0.2054, 0.3004], ["O", 0.053, 0.5983, 0.3198], ["O", 0.0692, 0.0273, 0.5399], ["O", 0.9238, 0.3884, 0.2576], ["O", 0.9034, 0.7991, 0.7212], ["Ga", 0.8532, 0.0432, 0.6651], ["O", 0.4437, 0.6228, 0.4467], ["O", 0.7192, 0.2515, 0.7623], ["Ga", 0.3715, 0.6435, 0.754], ["O", 0.7354, 0.5335, 0.8985], ["Ga", 0.2952, 0.7678, 0.6745], ["O", 0.0533, 0.2947, 0.4433], ["O", 0.3072, 0.3702, 0.4872], ["O", 0.6617, 0.4687, 0.5994], ["Ga", 0.6967, 0.9835, 0.7588], ["O", 0.7049, 0.8403, 0.7451], ["O", 0.9359, 0.1812, 0.6247], ["O", 0.1264, 0.6917, 0.6587], ["Al", 0.9268, 0.5116, 0.5245], ["Ga", 0.7836, 0.475, 0.646], ["Ga", 0.0849, 0.8247, 0.4419], ["O", 0.7489, 0.7463, 0.5528], ["O", 0.6495, 0.0017, 0.8226], ["O", 0.3018, 0.6334, 0.6056], ["O", 0.6586, 0.9406, 0.3773], ["O", 0.6848, 0.9284, 0.6504], ["O", 0.7834, 0.1564, 0.4509], ["Al", 0.16, 0.3593, 0.4953], ["Ga", 0.4169, 0.104, 0.6287], ["O", 0.0635, 0.7083, 0.7669], ["O", 0.6422, 0.7231, 0.8837], ["O", 0.3119, 0.1671, 0.5354], ["O", 0.8352, 0.7312, 0.8105], ["O", 0.5536, 0.5606, 0.8144], ["O", 0.6772, 0.2999, 0.2919], ["O", 0.1434, 0.1243, 0.4522], ["O", 0.7877, 0.5011, 0.8014], ["Ga", 0.9889, 0.152, 0.8167], ["O", 0.8344, 0.1147, 0.7242], ["Ga", 0.0488, 0.5633, 0.3855], ["O", 0.477, 0.8667, 0.8988], ["Al", 0.114, 0.3124, 0.6223], ["O", 0.3541, 0.7735, 0.5081], ["Ga", 0.3024, 0.6476, 0.4518], ["O", 0.4831, 0.0659, 0.8043], ["Ga", 0.4373, 0.405, 0.7881], ["Ga", 0.8695, 0.3024, 0.6026], ["Ga", 0.2399, 0.4584, 0.354], ["Al", 0.5562, 0.7712, 0.4116], ["O", 0.2212, 0.5763, 0.2336], ["Ga", 0.2717, 0.9967, 0.3611], ["Ga", 0.1888, 0.9804, 0.5507], ["Ga", 0.5193, 0.179, 0.4504], ["Ga", 0.5544, 0.1876, 0.3312], ["Al", 0.2943, 0.2215, 0.4776], ["O", 0.0741, 0.6739, 0.4365], ["H", 0.6876, 0.614, 0.2642], ["H", 0.2907, 0.5807, 0.2534], ["H", 0.8743, 0.0552, 0.2427], ["H", 0.8767, 0.4088, 0.2339], ["H", 0.6905, 0.8144, 0.8838], ["H", 0.3957, 0.8238, 0.9149], ["H", 0.2852, 0.9272, 0.8562], ["H", 0.3252, 0.1754, 0.877]]}, "structure_after_r2scan": {"lattice_angstrom": [[12.271, 0.0, 0.0], [-6.135, 10.627, 0.0], [0.0, 0.0, 26.373]], "sites_fractional": [["Mo", 0.1394, 0.5635, 0.067], ["Te", 0.8075, 0.2325, 0.9984], ["Te", 0.8089, 0.2324, 0.1335], ["Mo", 0.309, 0.9021, 0.0664], ["Te", 0.9747, 0.5673, 0.9988], ["Te", 0.9757, 0.5666, 0.1355], ["Mo", 0.141, 0.0648, 0.0658], ["Te", 0.8084, 0.7319, 0.9996], ["Te", 0.8085, 0.7324, 0.135], ["Mo", 0.3081, 0.4013, 0.0664], ["Te", 0.9742, 0.0641, 0.9974], ["Te", 0.9762, 0.0654, 0.134], ["Mo", 0.4771, 0.7325, 0.0668], ["Te", 0.1413, 0.3997, 0.9977], ["Te", 0.1392, 0.3963, 0.1346], ["Mo", 0.4755, 0.2312, 0.0669], ["Te", 0.1416, 0.899, 0.9977], ["Te", 0.1431, 0.901, 0.1351], ["Mo", 0.6406, 0.5639, 0.0673], ["Te", 0.3091, 0.2342, 0.999], ["Te", 0.3076, 0.2328, 0.1342], ["Mo", 0.8089, 0.8997, 0.067], ["Te", 0.477, 0.5662, 0.9985], ["Te", 0.474, 0.5654, 0.1355], ["Mo", 0.6404, 0.0646, 0.0667], ["Te", 0.307, 0.7315, 0.0006], ["Te", 0.3087, 0.7338, 0.1341], ["Mo", 0.8083, 0.4007, 0.0668], ["Te", 0.4759, 0.0661, 0.9978], ["Te", 0.475, 0.0654, 0.1355], ["Mo", 0.9769, 0.7337, 0.0672], ["Te", 0.6402, 0.3974, 0.999], ["Te", 0.6412, 0.398, 0.1357], ["Mo", 0.9756, 0.2312, 0.0655], ["Te", 0.6435, 0.8995, 0.9991], ["Te", 0.642, 0.8992, 0.1355], ["Ga", 0.473, 0.6797, 0.8582], ["O", 0.414, 0.267, 0.623], ["O", 0.6244, 0.235, 0.3976], ["O", 0.2147, 0.934, 0.4886], ["O", 0.3259, 0.4959, 0.7675], ["O", 0.4686, 0.1524, 0.6946], ["Ga", 0.8215, 0.3547, 0.318], ["Ga", 0.229, 0.4045, 0.8522], ["Ga", 0.3948, 0.3141, 0.3717], ["O", 0.6018, 0.7272, 0.3608], ["Ga", 0.9049, 0.246, 0.4999], ["O", 0.6908, 0.7148, 0.6491], ["Ga", 0.5704, 0.002, 0.6524], ["Ga", 0.8652, 0.803, 0.6524], ["O", 0.0686, 0.6377, 0.5505], ["Ga", 0.1592, 0.5614, 0.5667], ["O", 0.6551, 0.2716, 0.8663], ["Ga", 0.3627, 0.931, 0.4792], ["O", 0.5876, 0.9288, 0.5533], ["O", 0.2831, 0.8819, 0.8357], ["Ga", 0.0944, 0.2168, 0.4028], ["O", 0.2665, 0.4148, 0.5841], ["Ga", 0.6998, 0.8746, 0.5311], ["O", 0.5056, 0.0775, 0.502], ["O", 0.4467, 0.6903, 0.6887], ["O", 0.1085, 0.9506, 0.386], ["O", 0.0342, 0.8352, 0.5649], ["O", 0.8427, 0.448, 0.5817], ["O", 0.4739, 0.5087, 0.6419], ["Al", 0.4963, 0.2115, 0.8426], ["O", 0.2748, 0.9852, 0.604], ["Ga", 0.6931, 0.6364, 0.8526], ["O", 0.1289, 0.4559, 0.8138], ["O", 0.874, 0.0024, 0.8006], ["O", 0.3643, 0.5615, 0.3119], ["Ga", 0.8895, 0.6651, 0.762], ["Ga", 0.1511, 0.4045, 0.7453], ["O", 0.8869, 0.5549, 0.7083], ["O", 0.6563, 0.3344, 0.486], ["O", 0.5421, 0.0447, 0.3206], ["Ga", 0.7106, 0.1891, 0.8254], ["O", 0.1925, 0.5605, 0.3998], ["Ga", 0.4383, 0.5504, 0.505], ["Ga", 0.4576, 0.9126, 0.833], ["Ga", 0.6058, 0.6047, 0.5923], ["O", 0.2322, 0.6532, 0.7239], ["O", 0.5639, 0.1133, 0.607], ["O", 0.0092, 0.4233, 0.7272], ["Ga", 0.043, 0.7216, 0.605], ["O", 0.3679, 0.3194, 0.7303], ["Ga", 0.231, 0.1931, 0.7681], ["O", 0.7177, 0.953, 0.2796], ["Ga", 0.5152, 0.5767, 0.3248], ["Ga", 0.9709, 0.9681, 0.3635], ["O", 0.4078, 0.2534, 0.4363], ["Al", 0.8372, 0.8607, 0.7716], ["Ga", 0.784, 0.4532, 0.8686], ["O", 0.0885, 0.3875, 0.3176], ["O", 0.9508, 0.8545, 0.4694], ["O", 0.8202, 0.1961, 0.327], ["O", 0.4225, 0.8656, 0.6293], ["Ga", 0.615, 0.7852, 0.6824], ["O", 0.4981, 0.6798, 0.5576], ["Ga", 0.7178, 0.8197, 0.3076], ["O", 0.5281, 0.3375, 0.8017], ["O", 0.0615, 0.2712, 0.8722], ["O", 0.2076, 0.5337, 0.5038], ["Ga", 0.6682, 0.3881, 0.7599], ["O", 0.2572, 0.3377, 0.3797], ["O", 0.6416, 0.4398, 0.6989], ["Al", 0.6171, 0.0882, 0.548], ["O", 0.8632, 0.0217, 0.5243], ["Ga", 0.2909, 0.2746, 0.5872], ["O", 0.1341, 0.1916, 0.6175], ["Al", 0.4314, 0.7834, 0.5691], ["Ga", 0.6691, 0.4549, 0.5311], ["O", 0.915, 0.0266, 0.4218], ["O", 0.8808, 0.4271, 0.3823], ["O", 0.8678, 0.841, 0.3264], ["O", 0.4549, 0.7704, 0.801], ["Ga", 0.4196, 0.9168, 0.3616], ["Ga", 0.0563, 0.5979, 0.7185], ["Ga", 0.086, 0.5195, 0.2755], ["O", 0.2943, 0.3038, 0.8275], ["Ga", 0.8842, 0.7573, 0.5279], ["Al", 0.9868, 0.016, 0.4815], ["Ga", 0.1953, 0.8869, 0.775], ["O", 0.0458, 0.4229, 0.6023], ["Ga", 0.4796, 0.3767, 0.6758], ["O", 0.0387, 0.1354, 0.3408], ["Al", 0.991, 0.0974, 0.5794], ["O", 0.3896, 0.0149, 0.4152], ["O", 0.1993, 0.4156, 0.6764], ["Ga", 0.7621, 0.0209, 0.4305], ["O", 0.9131, 0.4056, 0.4857], ["O", 0.4167, 0.8051, 0.4076], ["O", 0.8818, 0.6729, 0.6264], ["O", 0.6633, 0.8653, 0.4626], ["Al", 0.686, 0.0419, 0.321], ["O", 0.2762, 0.8837, 0.3301], ["O", 0.9167, 0.9695, 0.6331], ["O", 0.3828, 0.1716, 0.3379], ["O", 0.5294, 0.4481, 0.3485], ["O", 0.5692, 0.9972, 0.7229], ["Ga", 0.8464, 0.2935, 0.7214], ["O", 0.3185, 0.9058, 0.7277], ["O", 0.8301, 0.5922, 0.5088], ["O", 0.8792, 0.2408, 0.8165], ["O", 0.0976, 0.2296, 0.7609], ["Al", 0.4621, 0.0504, 0.7391], ["O", 0.3424, 0.5423, 0.8857], ["O", 0.0427, 0.2584, 0.5365], ["O", 0.9523, 0.1863, 0.236], ["Ga", 0.7782, 0.329, 0.4355], ["Ga", 0.342, 0.5391, 0.6414], ["O", 0.6308, 0.664, 0.2705], ["O", 0.7873, 0.3195, 0.6618], ["O", 0.7791, 0.1984, 0.5519], ["O", 0.367, 0.1308, 0.8808], ["O", 0.9198, 0.4404, 0.8816], ["O", 0.1835, 0.0295, 0.7744], ["Al", 0.9942, 0.373, 0.8523], ["O", 0.5523, 0.509, 0.5264], ["Ga", 0.9768, 0.2207, 0.3021], ["O", 0.0489, 0.6072, 0.3187], ["O", 0.0668, 0.0416, 0.5396], ["O", 0.9167, 0.4075, 0.2566], ["O", 0.899, 0.8101, 0.7215], ["Ga", 0.8493, 0.0567, 0.665], ["O", 0.4411, 0.637, 0.4481], ["O", 0.7104, 0.2625, 0.762], ["Ga", 0.3696, 0.656, 0.7522], ["O", 0.7216, 0.5435, 0.897], ["Ga", 0.2929, 0.7858, 0.6753], ["O", 0.0494, 0.3077, 0.4428], ["O", 0.3036, 0.3838, 0.4867], ["O", 0.6595, 0.4818, 0.6], ["Ga", 0.7041, 0.997, 0.7636], ["O", 0.6985, 0.85, 0.743], ["O", 0.9339, 0.194, 0.6241], ["O", 0.1249, 0.71, 0.6587], ["Al", 0.9219, 0.5235, 0.5254], ["Ga", 0.7816, 0.4884, 0.647], ["Ga", 0.0831, 0.8399, 0.4419], ["O", 0.7453, 0.7586, 0.5523], ["O", 0.6443, 0.0158, 0.825], ["O", 0.2984, 0.6483, 0.6051], ["O", 0.6523, 0.9557, 0.3786], ["O", 0.682, 0.943, 0.648], ["O", 0.78, 0.1703, 0.4514], ["Al", 0.1565, 0.3734, 0.4944], ["Ga", 0.415, 0.1173, 0.6293], ["O", 0.0624, 0.7242, 0.7677], ["O", 0.642, 0.7491, 0.8801], ["O", 0.3101, 0.182, 0.5355], ["O", 0.8269, 0.7414, 0.8107], ["O", 0.5452, 0.5818, 0.8153], ["O", 0.6706, 0.318, 0.294], ["O", 0.1391, 0.1379, 0.4522], ["O", 0.7908, 0.5115, 0.8001], ["Ga", 0.982, 0.1645, 0.815], ["O", 0.8294, 0.1287, 0.723], ["Ga", 0.0476, 0.5773, 0.3848], ["O", 0.4629, 0.8294, 0.8919], ["Al", 0.1113, 0.3261, 0.6213], ["O", 0.3504, 0.7879, 0.5087], ["Ga", 0.2995, 0.6621, 0.452], ["O", 0.4827, 0.0817, 0.8049], ["Ga", 0.4338, 0.4255, 0.7898], ["Ga", 0.8666, 0.3152, 0.6037], ["Ga", 0.2378, 0.4718, 0.3544], ["Al", 0.5531, 0.7843, 0.4122], ["O", 0.2123, 0.5721, 0.232], ["Ga", 0.2686, 0.0089, 0.361], ["Ga", 0.186, 0.9949, 0.5509], ["Ga", 0.5169, 0.1939, 0.4518], ["Ga", 0.5509, 0.201, 0.3321], ["Al", 0.2901, 0.2348, 0.4777], ["O", 0.0772, 0.6919, 0.4349], ["H", 0.6812, 0.6288, 0.2589], ["H", 0.2841, 0.5802, 0.2511], ["H", 0.8819, 0.1013, 0.2332], ["H", 0.8998, 0.3373, 0.2341], ["H", 0.6697, 0.7997, 0.9106], ["H", 0.3892, 0.7981, 0.9136], ["H", 0.2931, 0.9535, 0.8562], ["H", 0.325, 0.1734, 0.8938]]}, "definitions": "The barrier for holes is the channel's valence edge less the insulator's, and that for electrons is the insulator's conduction edge less the channel's. By our own rule, the glass's valence edge passes over one filled level for every 20 anions, which in oxides usually puts it 0.2 to 0.7 eV under the highest, and with nitrogen can put it further. Its conduction edge passes over up to as many empty levels that are spread over fewer than ten atoms.", "run_times": ["r²SCAN and HSE06 on the channel in our DFT code, 2 runs (3 to 12 atoms): 17 to 235 s each on 16 vCPUs (AMD EPYC, Intel Xeon).", "melt, quench and vibrations of the glass with PET-MAD, 6 runs (125 atoms): 2,249 to 2,821 s each on 4 vCPUs (AMD EPYC).", "r²SCAN relaxation of the glass in our DFT code, 6 runs (125 atoms): 115 to 425 s each on 16 vCPUs (AMD EPYC, Intel Xeon).", "levels of the glass in our DFT code, once with HSE06 and twice with dielectric-dependent PBE0, 6 runs (125 atoms): 427 to 849 s each on 16 vCPUs (AMD EPYC, Intel Xeon).", "melt and quench of the film with PET-MAD, 16 runs (187 atoms): 1,332 to 4,235 s each on 4 vCPUs (AMD EPYC, Intel Xeon).", "relaxation of the sheet on the film with PET-MAD and D3, 16 runs (223 atoms): 534 to 2,017 s each on 4 vCPUs (AMD EPYC).", "r²SCAN+rVV10 relaxation of the stack in our DFT code, 16 runs (223 atoms): 117 to 391 s each on 16 vCPUs (AMD EPYC, Intel Xeon)."]}